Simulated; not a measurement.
{"formula": "Mg7Ga", "space_group": "I4/mmm", "property": "electric field gradients and quadrupole couplings", "method": {"name": "r²SCAN", "program": "dft", "known_error": "In our tests on 74 crystals, 83 quadrupole couplings of various elements lay typically 10% from the measured ones, and within 25% four times in five, though small ones can be far off."}, "caution": "Some of these results are doubtful; see the notes after them.", "values": {"sites": null}, "structure": {"cell": {"a": 4.387, "c": 17.762}, "sites": [["Mg", "2a", 0, 0, 0], ["Mg", "4e", 0, 0, 0.2479], ["Mg", "8g", 0, 0.5, 0.1192], ["Ga", "2b", 0, 0, 0.5]], "relaxed_in": "r²SCAN", "starting_structure": "a calculated one from the Alexandria database"}, "ground_state": {"method": "r²SCAN", "program": "dft", "energy_above_hull_meV_per_atom": 36, "magnetic_order": "none"}, "notes_on_the_results": {"notes": ["The gradients are for atoms at rest. Vzz is the tensor's principal value of largest size, in 10²¹ V/m², and η its asymmetry. C_Q is the size of eQVzz/h, for ⁶⁹Ga, which has spin 3/2 and Q = +171 mb (Stone, IAEA, INDC(NDS)-0833, 2021). A site's number counts its element's sites in the structure's order. None is given as a value, since a gradient at Ga didn't settle.", "The gradient at Ga didn't settle, since its Vzz of about +0.96 changes by 0.28 on a coarser mesh of k-points.", "Vzz at other sites: Mg1 −0.16, Mg2 −0.16, Mg3 −0.17.", "At another element's site that isn't called unsure, a coarser mesh of k-points may change the gradient by up to a quarter, or by 0.04 × 10²¹ V/m² where it is small."]}, "run_times": {"this_property": ["r²SCAN single point with electric field gradients (8 atoms, 2,352 k-points): 10 s on 16 vCPUs (AMD EPYC).", "r²SCAN single point with electric field gradients (8 atoms, 1,125 k-points): 14 s on 4 vCPUs (AMD EPYC).", "Together these used 3.6 vCPU-minutes."]}}